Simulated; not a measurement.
{"formula": "Sr6HoSc(BO3)6", "space_group": "R-3", "property": "infrared spectrum", "method": {"name": "r²SCAN, from the harmonic vibrations at Γ and the Born charges", "program": "our DFT code", "known_error": "In our tests of r²SCAN on 200 measured infrared and Raman lines of 41 crystals, half of the frequencies were within 1.6% and nine in ten within 7%, soft ones worst, but no intensity was compared with a measurement; none of those tests used our PAW files with 4f in the core."}, "notes": ["By symmetry, the optical modes are 15Ag + 15Eg, seen in Raman spectra alone; and 16Au + 16Eu, seen in infrared spectra alone.", "Only a few kinds of bond are examined in naming a mode's motion, so it may also stretch others.", "The lines are at their harmonic, transverse frequencies. Stability away from Γ wasn't calculated. Intensities are areas, averaged over directions and for a mole of the formula as it's written. A relative one has the largest as 100, and is null where symmetry forbids the line. Brackets give the direction of the field that is absorbed. Only the main shares of the kinetic energy are given.", "The remaining notes are on the crystal's structure and ground state.", "Ho is calculated as trivalent, with its 4f electrons held in the core, so their moment and levels are left out. Its PAW file is pslibrary's, regenerated with an added f projector that was set by agreement with VASP.", "The gap in r²SCAN is usually too narrow, but the 4f levels that are left out, above all Pr's and Tb's, can really lie inside a wide gap, and make the real one narrower still."], "structure": {"cell": {"a": 12.239, "c": 9.258}, "sites": [["Sr", "18f", 0.0425, 0.4698, 0.3092], ["Ho", "3a", 0, 0, 0], ["Sc", "3b", 0, 0, 0.5], ["B", "18f", 0.0574, 0.1965, 0.2379], ["O", "18f", 0.003, 0.2631, 0.1893], ["O", "18f", 0.0375, 0.8744, 0.1462], ["O", "18f", 0.0499, 0.164, 0.3825]], "relaxed_in": "r²SCAN", "starting_structure": "a calculated one from the Open Quantum Materials Database"}, "values": {"infrared_active_lines": 32, "strongest_line_cm-1": 1195, "its_intensity_km_per_mol": 7419, "total_intensity_km_per_mol": 24728, "highest_polar_longitudinal_frequency_cm-1": 1355, "lines": [{"frequency_cm-1": 88, "symmetry": "Ag", "relative_intensity": null, "raman_active": true, "kinetic_energy": "Sr 75%, O 23%"}, {"frequency_cm-1": 94, "symmetry": "Eu (⊥ c)", "relative_intensity": 1, "raman_active": false, "kinetic_energy": "Sr 54%, Ho 34%"}, {"frequency_cm-1": 96, "symmetry": "Au (∥ c)", "relative_intensity": 0, "raman_active": false, "kinetic_energy": "Sr 76%, O 22%"}, {"frequency_cm-1": 102, "symmetry": "Eg", "relative_intensity": null, "raman_active": true, "kinetic_energy": "Sr 94%"}, {"frequency_cm-1": 104, "symmetry": "Au (∥ c)", "relative_intensity": 2, "raman_active": false, "kinetic_energy": "Ho 43%, Sr 39%"}, {"frequency_cm-1": 108, "symmetry": "Ag", "relative_intensity": null, "raman_active": true, "kinetic_energy": "Sr 79%, O 20%"}, {"frequency_cm-1": 111, "symmetry": "Eu (⊥ c)", "relative_intensity": 0, "raman_active": false, "kinetic_energy": "Sr 77%"}, {"frequency_cm-1": 133, "symmetry": "Eg", "relative_intensity": null, "raman_active": true, "kinetic_energy": "Sr 88%"}, {"frequency_cm-1": 138, "symmetry": "Ag", "relative_intensity": null, "raman_active": true, "kinetic_energy": "O 65%, Sr 29%"}, {"frequency_cm-1": 142, "symmetry": "Au (∥ c)", "relative_intensity": 2, "raman_active": false, "kinetic_energy": "O 39%, Sr 37%, Ho 19%"}, {"frequency_cm-1": 142, "symmetry": "Eu (⊥ c)", "relative_intensity": 8, "raman_active": false, "kinetic_energy": "Sr 36%, O 30%, Ho 24%"}, {"frequency_cm-1": 153, "symmetry": "Ag", "relative_intensity": null, "raman_active": true, "kinetic_energy": "Sr 94%"}, {"frequency_cm-1": 162, "symmetry": "Au (∥ c)", "relative_intensity": 2, "raman_active": false, "kinetic_energy": "Sr 59%, O 24%"}, {"frequency_cm-1": 162, "symmetry": "Eg", "relative_intensity": null, "raman_active": true, "kinetic_energy": "Sr 83%, O 15%"}, {"frequency_cm-1": 165, "symmetry": "Eu (⊥ c)", "relative_intensity": 4, "raman_active": false, "kinetic_energy": "O 61%, Sr 27%"}, {"frequency_cm-1": 186, "symmetry": "Eu (⊥ c)", "relative_intensity": 13, "raman_active": false, "kinetic_energy": "O 70%, Sr 16%"}, {"frequency_cm-1": 187, "symmetry": "Eg", "relative_intensity": null, "raman_active": true, "kinetic_energy": "O 81%"}, {"frequency_cm-1": 188, "symmetry": "Ag", "relative_intensity": null, "raman_active": true, "kinetic_energy": "O 82%"}, {"frequency_cm-1": 200, "symmetry": "Eg", "relative_intensity": null, "raman_active": true, "kinetic_energy": "O 82%"}, {"frequency_cm-1": 208, "symmetry": "Eu (⊥ c)", "relative_intensity": 13, "raman_active": false, "kinetic_energy": "O 63%, Sr 28%"}, {"frequency_cm-1": 208, "symmetry": "Au (∥ c)", "relative_intensity": 4, "raman_active": false, "kinetic_energy": "O 70%, Sr 17%", "motion": "shifts BO₃ groups"}, {"frequency_cm-1": 228, "symmetry": "Au (∥ c)", "relative_intensity": 1, "raman_active": false, "kinetic_energy": "O 70%"}, {"frequency_cm-1": 228, "symmetry": "Eg", "relative_intensity": null, "raman_active": true, "kinetic_energy": "O 83%", "motion": "turns BO₃ groups"}, {"frequency_cm-1": 233, "symmetry": "Eu (⊥ c)", "relative_intensity": 2, "raman_active": false, "kinetic_energy": "O 85%", "motion": "turns BO₃ groups"}, {"frequency_cm-1": 236, "symmetry": "Ag", "relative_intensity": null, "raman_active": true, "kinetic_energy": "O 86%", "motion": "turns BO₃ groups"}, {"frequency_cm-1": 243, "symmetry": "Au (∥ c)", "relative_intensity": 7, "raman_active": false, "kinetic_energy": "O 70%", "motion": "shifts BO₃ groups"}, {"frequency_cm-1": 263, "symmetry": "Ag", "relative_intensity": null, "raman_active": true, "kinetic_energy": "O 82%", "motion": "shifts BO₃ groups"}, {"frequency_cm-1": 268, "symmetry": "Au (∥ c)", "relative_intensity": 0, "raman_active": false, "kinetic_energy": "O 75%, Sc 21%", "motion": "turns BO₃ groups"}, {"frequency_cm-1": 276, "symmetry": "Eg", "relative_intensity": null, "raman_active": true, "kinetic_energy": "O 86%", "motion": "shifts BO₃ groups"}, {"frequency_cm-1": 281, "symmetry": "Eu (⊥ c)", "relative_intensity": 2, "raman_active": false, "kinetic_energy": "O 70%", "motion": "shifts BO₃ groups"}, {"frequency_cm-1": 295, "symmetry": "Eg", "relative_intensity": null, "raman_active": true, "kinetic_energy": "O 87%", "motion": "shifts BO₃ groups"}, {"frequency_cm-1": 323, "symmetry": "Eu (⊥ c)", "relative_intensity": 6, "raman_active": false, "kinetic_energy": "O 86%", "motion": "turns BO₃ groups"}, {"frequency_cm-1": 341, "symmetry": "Au (∥ c)", "relative_intensity": 17, "raman_active": false, "kinetic_energy": "O 52%, Sc 43%", "motion": "stretches Sc–O"}, {"frequency_cm-1": 347, "symmetry": "Eg", "relative_intensity": null, "raman_active": true, "kinetic_energy": "O 94%", "motion": "turns BO₃ groups"}, {"frequency_cm-1": 347, "symmetry": "Ag", "relative_intensity": null, "raman_active": true, "kinetic_energy": "O 89%"}, {"frequency_cm-1": 353, "symmetry": "Au (∥ c)", "relative_intensity": 1, "raman_active": false, "kinetic_energy": "O 89%", "motion": "turns BO₃ groups"}, {"frequency_cm-1": 371, "symmetry": "Eu (⊥ c)", "relative_intensity": 15, "raman_active": false, "kinetic_energy": "Sc 56%, O 41%", "motion": "stretches Sc–O"}, {"frequency_cm-1": 429, "symmetry": "Ag", "relative_intensity": null, "raman_active": true, "kinetic_energy": "O 89%", "motion": "turns BO₃ groups"}, {"frequency_cm-1": 580, "symmetry": "Eg", "relative_intensity": null, "raman_active": true, "kinetic_energy": "O 90%", "motion": "bends BO₃ groups"}, {"frequency_cm-1": 581, "symmetry": "Au (∥ c)", "relative_intensity": 0, "raman_active": false, "kinetic_energy": "O 91%", "motion": "bends BO₃ groups"}, {"frequency_cm-1": 581, "symmetry": "Eu (⊥ c)", "relative_intensity": 1, "raman_active": false, "kinetic_energy": "O 90%", "motion": "bends BO₃ groups"}, {"frequency_cm-1": 589, "symmetry": "Ag", "relative_intensity": null, "raman_active": true, "kinetic_energy": "O 92%", "motion": "bends BO₃ groups"}, {"frequency_cm-1": 597, "symmetry": "Au (∥ c)", "relative_intensity": 0, "raman_active": false, "kinetic_energy": "O 88%", "motion": "bends BO₃ groups"}, {"frequency_cm-1": 606, "symmetry": "Eg", "relative_intensity": null, "raman_active": true, "kinetic_energy": "O 90%", "motion": "bends BO₃ groups"}, {"frequency_cm-1": 610, "symmetry": "Ag", "relative_intensity": null, "raman_active": true, "kinetic_energy": "O 87%", "motion": "bends BO₃ groups"}, {"frequency_cm-1": 614, "symmetry": "Eu (⊥ c)", "relative_intensity": 2, "raman_active": false, "kinetic_energy": "O 89%", "motion": "bends BO₃ groups"}, {"frequency_cm-1": 749, "symmetry": "Eu (⊥ c)", "relative_intensity": 18, "raman_active": false, "kinetic_energy": "B 79%, O 20%", "motion": "bends BO₃ groups"}, {"frequency_cm-1": 755, "symmetry": "Au (∥ c)", "relative_intensity": 1, "raman_active": false, "kinetic_energy": "B 79%, O 21%", "motion": "bends BO₃ groups"}, {"frequency_cm-1": 766, "symmetry": "Eg", "relative_intensity": null, "raman_active": true, "kinetic_energy": "B 77%, O 23%", "motion": "bends BO₃ groups"}, {"frequency_cm-1": 771, "symmetry": "Ag", "relative_intensity": null, "raman_active": true, "kinetic_energy": "B 75%, O 25%", "motion": "bends BO₃ groups"}, {"frequency_cm-1": 931, "symmetry": "Au (∥ c)", "relative_intensity": 0, "raman_active": false, "kinetic_energy": "O 98%", "motion": "stretches B–O symmetrically"}, {"frequency_cm-1": 936, "symmetry": "Eu (⊥ c)", "relative_intensity": 1, "raman_active": false, "kinetic_energy": "O 99%", "motion": "stretches B–O symmetrically"}, {"frequency_cm-1": 937, "symmetry": "Eg", "relative_intensity": null, "raman_active": true, "kinetic_energy": "O 99%", "motion": "stretches B–O symmetrically"}, {"frequency_cm-1": 947, "symmetry": "Ag", "relative_intensity": null, "raman_active": true, "kinetic_energy": "O 99%", "motion": "stretches B–O symmetrically"}, {"frequency_cm-1": 1195, "symmetry": "Au (∥ c)", "relative_intensity": 100, "raman_active": false, "kinetic_energy": "B 77%, O 23%", "motion": "stretches B–O antisymmetrically"}, {"frequency_cm-1": 1200, "symmetry": "Eg", "relative_intensity": null, "raman_active": true, "kinetic_energy": "B 75%, O 25%", "motion": "stretches B–O antisymmetrically"}, {"frequency_cm-1": 1222, "symmetry": "Eu (⊥ c)", "relative_intensity": 23, "raman_active": false, "kinetic_energy": "B 74%, O 25%", "motion": "stretches B–O antisymmetrically"}, {"frequency_cm-1": 1292, "symmetry": "Ag", "relative_intensity": null, "raman_active": true, "kinetic_energy": "B 72%, O 28%", "motion": "stretches B–O antisymmetrically"}, {"frequency_cm-1": 1298, "symmetry": "Eu (⊥ c)", "relative_intensity": 80, "raman_active": false, "kinetic_energy": "B 73%, O 27%", "motion": "stretches B–O antisymmetrically"}, {"frequency_cm-1": 1302, "symmetry": "Eg", "relative_intensity": null, "raman_active": true, "kinetic_energy": "B 73%, O 27%", "motion": "stretches B–O antisymmetrically"}, {"frequency_cm-1": 1316, "symmetry": "Au (∥ c)", "relative_intensity": 4, "raman_active": false, "kinetic_energy": "B 73%, O 27%", "motion": "stretches B–O antisymmetrically"}, {"frequency_cm-1": 1320, "symmetry": "Ag", "relative_intensity": null, "raman_active": true, "kinetic_energy": "B 71%, O 29%", "motion": "stretches B–O antisymmetrically"}]}, "ground_state": {"method": "r²SCAN", "program": "our DFT code", "energy_above_hull_meV_per_atom": 0, "magnetic_order_without_4f_moments": "none"}, "notes_on_the_results": {"notes": ["The Born charges, as means over directions and each element's atoms, are 2.50 for Sr, 3.77 for Ho, 3.81 for Sc, 2.07 for B and −1.95 for O. A line's dipole needn't follow from the mean Born charges, since their principal values run from 0.64 to 2.91 for B and from −3.05 to −1.40 for O."]}, "run_times": {"this_property": ["Our DFT code, r²SCAN DFPT Γ-point phonons, permittivity and Born charges with their ground state (32 atoms, 3×3×3 k-mesh): 9.7 min on 16 vCPUs (AMD EPYC)."]}}